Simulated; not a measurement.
{"series": "Responses to fields and strains: HfO2 with n Si on cation sites and n Sn on cation sites, in a cell of 32 formula units, stress-free", "what_changes": "the number n", "about": "These values are gathered from the members' own records, and the series may have further members that aren't given here. A pair of members is compared in the methods that have both. The methods disagree on it if two put it in opposite orders, each by more than any stated margin, and it's otherwise too close to tell if one is within that margin. Signs are counted likewise. A percentage is null where the mean size is within the margin. Agreement between methods doesn't show that they're right.", "quantities": [{"quantity": "the polar phase's mean static permittivity", "methods_and_checks": ["DFT, for one domain at 0 K, from structures that the learned potential PET-MAD proposed. Each functional has its own relaxations. Against measurements, the static permittivity of stress-free cells in r²SCAN+rVV10 had errors of −31 to +145% (8 values) in HfO2 and its alloys and −11 to +27% (6 values) in ZrO2 and its alloys."], "members": [{"member": "n = 0 (Hf32O64)", "r²SCAN+rVV10": 20.9, "r²SCAN": 21.6, "PBEsol": 22.3, "LDA": 21.1, "HSE06": 20.8}, {"member": "n = 1 (Hf30SiSnO64)", "r²SCAN+rVV10": 22.5, "r²SCAN": 22.9, "PBEsol": 23.4, "LDA": 21.9, "HSE06": 22.0}, {"member": "n = 2 (Hf28Si2Sn2O64)", "note": "In every method the polar cell lies 26 to 37% of the way from the pure phase to the tetragonal phase, so its piezoelectric constants can be far from an undistorted one's.", "r²SCAN+rVV10": 24.5, "r²SCAN": 26.3, "PBEsol": 25.3, "LDA": 24.5}], "agreement": {"margin": 0.2, "all methods": {"on_each_member's_sign": {"agree": 3, "disagree": 0}, "on_each_pair's_order": {"agree": 3, "disagree": 0}}, "r²SCAN against r²SCAN+rVV10": {"on_each_member's_sign": {"agree": 3, "disagree": 0}, "on_each_pair's_order": {"agree": 3, "disagree": 0}, "mean_difference": 0.967, "mean_absolute_difference_as_percent_of_the_mean_size": 4.3, "mean_absolute_difference_in_changes_between_members_as_percent_of_their_mean_size": 38.9}, "PBEsol against r²SCAN+rVV10": {"on_each_member's_sign": {"agree": 3, "disagree": 0}, "on_each_pair's_order": {"agree": 3, "disagree": 0}, "mean_difference": 1.03, "mean_absolute_difference_as_percent_of_the_mean_size": 4.6, "mean_absolute_difference_in_changes_between_members_as_percent_of_their_mean_size": 16.7}, "LDA against r²SCAN+rVV10": {"on_each_member's_sign": {"agree": 3, "disagree": 0}, "on_each_pair's_order": {"agree": 3, "disagree": 0}, "mean_difference": -0.133, "mean_absolute_difference_as_percent_of_the_mean_size": 1.2, "mean_absolute_difference_in_changes_between_members_as_percent_of_their_mean_size": 22.2}, "HSE06 against r²SCAN+rVV10": {"on_each_member's_sign": {"agree": 2, "disagree": 0}, "on_each_pair's_order": {"agree": 1, "disagree": 0}, "mean_difference": -0.3, "mean_absolute_difference_as_percent_of_the_mean_size": 1.4, "mean_absolute_difference_in_changes_between_members_as_percent_of_their_mean_size": 25.0}}}, {"quantity": "the polar phase's e33, in C/m²", "methods_and_checks": ["DFT, for one domain at 0 K, from structures that the learned potential PET-MAD proposed. Each functional has its own relaxations. Signs are for an axis along the polarisation, as counted from the fluorite structure. This quantity wasn't checked against measurements in HfO2 or ZrO2."], "members": [{"member": "n = 0 (Hf32O64)", "r²SCAN+rVV10": -1.4, "r²SCAN": -1.27, "PBEsol": -1.34, "LDA": -1.47, "HSE06": -1.3}, {"member": "n = 1 (Hf30SiSnO64)", "r²SCAN+rVV10": -1.74, "r²SCAN": -1.76, "PBEsol": -1.66, "LDA": -1.69, "HSE06": -1.82}, {"member": "n = 2 (Hf28Si2Sn2O64)", "note": "In every method the polar cell lies 26 to 37% of the way from the pure phase to the tetragonal phase, so its piezoelectric constants can be far from an undistorted one's.", "r²SCAN+rVV10": -2.37, "r²SCAN": -2.66, "PBEsol": -2.22, "LDA": -2.12}], "agreement": {"margin": 0.015, "all methods": {"on_each_member's_sign": {"agree": 3, "disagree": 0}, "on_each_pair's_order": {"agree": 3, "disagree": 0}}, "r²SCAN against r²SCAN+rVV10": {"on_each_member's_sign": {"agree": 3, "disagree": 0}, "on_each_pair's_order": {"agree": 3, "disagree": 0}, "mean_difference": -0.06, "mean_absolute_difference_as_percent_of_the_mean_size": 8.0, "mean_absolute_difference_in_changes_between_members_as_percent_of_their_mean_size": 43.3}, "PBEsol against r²SCAN+rVV10": {"on_each_member's_sign": {"agree": 3, "disagree": 0}, "on_each_pair's_order": {"agree": 3, "disagree": 0}, "mean_difference": 0.0967, "mean_absolute_difference_as_percent_of_the_mean_size": 5.3, "mean_absolute_difference_in_changes_between_members_as_percent_of_their_mean_size": 9.3}, "LDA against r²SCAN+rVV10": {"on_each_member's_sign": {"agree": 3, "disagree": 0}, "on_each_pair's_order": {"agree": 3, "disagree": 0}, "mean_difference": 0.0767, "mean_absolute_difference_as_percent_of_the_mean_size": 6.7, "mean_absolute_difference_in_changes_between_members_as_percent_of_their_mean_size": 33.0}, "HSE06 against r²SCAN+rVV10": {"on_each_member's_sign": {"agree": 2, "disagree": 0}, "on_each_pair's_order": {"agree": 1, "disagree": 0}, "mean_difference": 0.01, "mean_absolute_difference_as_percent_of_the_mean_size": 5.7, "mean_absolute_difference_in_changes_between_members_as_percent_of_their_mean_size": 52.9}}}, {"quantity": "the polar phase's d33 with its plane clamped, in pm/V", "methods_and_checks": ["DFT, for one domain at 0 K, from structures that the learned potential PET-MAD proposed. Each functional has its own relaxations. Signs are for an axis along the polarisation, as counted from the fluorite structure. This quantity wasn't checked against measurements in HfO2 or ZrO2."], "members": [{"member": "n = 0 (Hf32O64)", "r²SCAN+rVV10": -3.42, "r²SCAN": -3.1, "PBEsol": -3.42, "LDA": -3.64, "HSE06": -3.11}, {"member": "n = 1 (Hf30SiSnO64)", "r²SCAN+rVV10": -4.45, "r²SCAN": -4.6, "PBEsol": -4.4, "LDA": -4.24, "HSE06": -4.77}, {"member": "n = 2 (Hf28Si2Sn2O64)", "note": "In every method the polar cell lies 26 to 37% of the way from the pure phase to the tetragonal phase, so its piezoelectric constants can be far from an undistorted one's. The polar phase's softest strain has a modulus of 20 GPa in r²SCAN+rVV10, 17 GPa in r²SCAN, 14 GPa in PBEsol and 26 GPa in LDA, so the constants d that involve it are uncertain.", "r²SCAN+rVV10": -8.14, "r²SCAN": -8.11, "PBEsol": -8.55, "LDA": -6.44}], "agreement": {"margin": 0.05, "all methods": {"on_each_member's_sign": {"agree": 3, "disagree": 0}, "on_each_pair's_order": {"agree": 3, "disagree": 0}}, "r²SCAN against r²SCAN+rVV10": {"on_each_member's_sign": {"agree": 3, "disagree": 0}, "on_each_pair's_order": {"agree": 3, "disagree": 0}, "mean_difference": 0.0667, "mean_absolute_difference_as_percent_of_the_mean_size": 3.1, "mean_absolute_difference_in_changes_between_members_as_percent_of_their_mean_size": 10.0}, "PBEsol against r²SCAN+rVV10": {"on_each_member's_sign": {"agree": 3, "disagree": 0}, "on_each_pair's_order": {"agree": 3, "disagree": 0}, "mean_difference": -0.12, "mean_absolute_difference_as_percent_of_the_mean_size": 2.9, "mean_absolute_difference_in_changes_between_members_as_percent_of_their_mean_size": 9.7}, "LDA against r²SCAN+rVV10": {"on_each_member's_sign": {"agree": 3, "disagree": 0}, "on_each_pair's_order": {"agree": 3, "disagree": 0}, "mean_difference": 0.563, "mean_absolute_difference_as_percent_of_the_mean_size": 13.3, "mean_absolute_difference_in_changes_between_members_as_percent_of_their_mean_size": 40.7}, "HSE06 against r²SCAN+rVV10": {"on_each_member's_sign": {"agree": 2, "disagree": 0}, "on_each_pair's_order": {"agree": 1, "disagree": 0}, "mean_difference": -0.005, "mean_absolute_difference_as_percent_of_the_mean_size": 8.0, "mean_absolute_difference_in_changes_between_members_as_percent_of_their_mean_size": 61.2}}}, {"quantity": "the tetragonal phase's mean static permittivity", "methods_and_checks": ["DFT, for one domain at 0 K, from structures that the learned potential PET-MAD proposed. Each functional has its own relaxations. Against measurements, the static permittivity of stress-free cells in r²SCAN+rVV10 had errors of −31 to +145% (8 values) in HfO2 and its alloys and −11 to +27% (6 values) in ZrO2 and its alloys."], "members": [{"member": "n = 0 (Hf32O64)", "r²SCAN+rVV10": 79.6, "r²SCAN": 122.1, "PBEsol": 85.4, "LDA": 56.2, "HSE06": 81.3}, {"member": "n = 1 (Hf30SiSnO64)", "note": "In every method the tetragonal cell has distorted with the cell's own period, and only 43 to 47% of the Hf and Zr that could have eight bonds keep them. That can halve its permittivity.", "r²SCAN+rVV10": 30.0, "r²SCAN": 31.4, "PBEsol": 30.8, "LDA": 29.4, "HSE06": 28.9}, {"member": "n = 2 (Hf28Si2Sn2O64)", "note": "In every method the tetragonal cell has distorted with the cell's own period, and only 21 to 54% of the Hf and Zr that could have eight bonds keep them. That can halve its permittivity.", "r²SCAN+rVV10": 31.2, "r²SCAN": 22.4, "PBEsol": 23.1, "LDA": 34.2, "HSE06": 21.1}], "agreement": {"margin": 0.6, "all methods": {"on_each_member's_sign": {"agree": 3, "disagree": 0}, "on_each_pair's_order": {"agree": 2, "disagree": 1}}, "r²SCAN against r²SCAN+rVV10": {"on_each_member's_sign": {"agree": 3, "disagree": 0}, "on_each_pair's_order": {"agree": 2, "disagree": 1}, "mean_difference": 11.7, "mean_absolute_difference_as_percent_of_the_mean_size": 37.4, "mean_absolute_difference_in_changes_between_members_as_percent_of_their_mean_size": 103.4}, "PBEsol against r²SCAN+rVV10": {"on_each_member's_sign": {"agree": 3, "disagree": 0}, "on_each_pair's_order": {"agree": 2, "disagree": 1}, "mean_difference": -0.5, "mean_absolute_difference_as_percent_of_the_mean_size": 10.4, "mean_absolute_difference_in_changes_between_members_as_percent_of_their_mean_size": 28.0}, "LDA against r²SCAN+rVV10": {"on_each_member's_sign": {"agree": 3, "disagree": 0}, "on_each_pair's_order": {"agree": 3, "disagree": 0}, "mean_difference": -7.0, "mean_absolute_difference_as_percent_of_the_mean_size": 19.2, "mean_absolute_difference_in_changes_between_members_as_percent_of_their_mean_size": 53.2}, "HSE06 against r²SCAN+rVV10": {"on_each_member's_sign": {"agree": 3, "disagree": 0}, "on_each_pair's_order": {"agree": 2, "disagree": 1}, "mean_difference": -3.17, "mean_absolute_difference_as_percent_of_the_mean_size": 9.2, "mean_absolute_difference_in_changes_between_members_as_percent_of_their_mean_size": 23.8}}}, {"quantity": "the monoclinic phase's mean static permittivity", "methods_and_checks": ["DFT, for one domain at 0 K, from structures that the learned potential PET-MAD proposed. Each functional has its own relaxations. Against measurements, the static permittivity of stress-free cells in r²SCAN+rVV10 had errors of −31 to +145% (8 values) in HfO2 and its alloys and −11 to +27% (6 values) in ZrO2 and its alloys."], "members": [{"member": "n = 0 (Hf32O64)", "r²SCAN+rVV10": 17.3, "r²SCAN": 17.6, "PBEsol": 18.2, "LDA": 17.5, "HSE06": 17.0}, {"member": "n = 1 (Hf30SiSnO64)", "r²SCAN+rVV10": 17.3, "r²SCAN": 17.5, "PBEsol": 18.6, "LDA": 17.7, "HSE06": 16.9}, {"member": "n = 2 (Hf28Si2Sn2O64)", "r²SCAN+rVV10": 17.4, "r²SCAN": 17.6, "PBEsol": 18.5, "LDA": 17.8, "HSE06": 17.2}], "agreement": {"margin": 0.2, "all methods": {"on_each_member's_sign": {"agree": 3, "disagree": 0}, "on_each_pair's_order": {"agree": 0, "disagree": 0, "too_close_to_tell": 3}}, "r²SCAN against r²SCAN+rVV10": {"on_each_member's_sign": {"agree": 3, "disagree": 0}, "on_each_pair's_order": {"agree": 0, "disagree": 0, "too_close_to_tell": 3}, "mean_difference": 0.233, "mean_absolute_difference_as_percent_of_the_mean_size": 1.3, "mean_absolute_difference_in_changes_between_members_as_percent_of_their_mean_size": null}, "PBEsol against r²SCAN+rVV10": {"on_each_member's_sign": {"agree": 3, "disagree": 0}, "on_each_pair's_order": {"agree": 0, "disagree": 0, "too_close_to_tell": 3}, "mean_difference": 1.1, "mean_absolute_difference_as_percent_of_the_mean_size": 6.3, "mean_absolute_difference_in_changes_between_members_as_percent_of_their_mean_size": null}, "LDA against r²SCAN+rVV10": {"on_each_member's_sign": {"agree": 3, "disagree": 0}, "on_each_pair's_order": {"agree": 0, "disagree": 0, "too_close_to_tell": 3}, "mean_difference": 0.333, "mean_absolute_difference_as_percent_of_the_mean_size": 1.9, "mean_absolute_difference_in_changes_between_members_as_percent_of_their_mean_size": null}, "HSE06 against r²SCAN+rVV10": {"on_each_member's_sign": {"agree": 3, "disagree": 0}, "on_each_pair's_order": {"agree": 0, "disagree": 0, "too_close_to_tell": 3}, "mean_difference": -0.3, "mean_absolute_difference_as_percent_of_the_mean_size": 1.7, "mean_absolute_difference_in_changes_between_members_as_percent_of_their_mean_size": null}}}]}